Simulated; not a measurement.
{"formula": "YbRe3O12", "space_group": "P6_3/m", "property": "band gap", "method": {"name": "HSE06, without phonons or spin–orbit coupling", "program": "dft", "known_error": "We have no test on such magnets, and in our tests on 44 magnetic insulators of 3d metals HSE06 missed the measured gap by 0.7 eV on average."}, "notes": ["The least direct gap is taken within one spin.", "Spin–orbit coupling, which is left out, splits a partly filled f shell, and may change this gap markedly.", "The remaining notes are on the crystal's structure and ground state.", "r²SCAN binds trivalent Yb too weakly, by about 0.6 eV for each Yb atom beyond its usual error, and divalent YbCl₂ by 0.4, in our tests against measurement. It also puts Yb's filled 4f levels too high, which narrows the gap of a compound of divalent Yb or closes it.", "r²SCAN can choose the wrong magnetic order, or give one to a crystal that really has none."], "caution": "The crystal's structure or ground state is in some doubt; see the notes after the results.", "structure": {"cell": {"a": 9.995, "c": 6.041}, "sites": [["Yb", "2c", "1/3", "2/3", 0.25], ["Re", "6h", 0.3969, 0.0922, 0.25], ["O", "6h", 0.1073, 0.4008, 0.25], ["O", "6h", 0.2754, 0.165, 0.25], ["O", "12i", 0.1576, 0.6427, 0.5169]], "relaxed_in": "r²SCAN", "starting_structure": "a calculated one from the Materials Project"}, "values": {"band_gap_eV": 4.5, "gap_type": "indirect, but nearly direct", "valence_top_at": "Γ", "conduction_bottom_at": "M", "least_direct_gap_eV": 4.52, "least_direct_gap_at": "M", "band_gap_with_spin_orbit_eV": null}, "ground_state": {"method": "r²SCAN", "program": "dft", "energy_above_hull_meV_per_atom": 0, "band_gap_eV": 0.92, "band_gap_with_spin_orbit_eV": 0.73, "magnetic_order": "ferromagnetic", "kind_of_order_is_decided_in_this_method": false}, "notes_on_the_results": {"notes": ["Both edges belong to the minority spin.", "HSE06 with spin–orbit coupling isn't set up here for magnets. The change that the coupling makes in r²SCAN would leave a gap of 4.31 eV, but what it does to this partly filled shell there needn't hold in HSE06.", "The remaining notes are on the crystal's structure and ground state.", "The magnetic order is undecided, since the lowest states are too close to rank with confidence.", "A distortion to a lower symmetry shifts atoms by up to 0.02 Å, which is averaged out in the structure that is given.", "The ground state's band edges weren't searched for again with spin–orbit coupling, so its gap with that may be too wide."]}, "run_times": {"this_property": ["HSE06 single point with band energies (32 atoms, 18 k-points, bands at 10 k-points, spin-polarised): 41 min on 16 vCPUs (AMD EPYC)."]}}